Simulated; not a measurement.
{"formula": "Ti2Co", "space_group": "Cmcm", "property": "orbital make-up of the electronic states", "method": {"name": "r²SCAN, with Löwdin's projections of the states", "program": "our DFT code", "known_error": "In our tests on 61 crystals, our DFT code and VASP agreed within 0.05 eV on a centre and 1 point on a share nine times in ten, but another choice of orbitals often changes a share by 10 to 60% of itself, and typically moves a centre by 0.1 eV, or by 0.3 for an early metal's d and 0.7 for a metal's p."}, "notes": ["Our DFT code projects the states on free atoms' orbitals, made orthogonal by Löwdin's method, and our own script averages over energy, so counts and shares are approximate.", "A shell's centre is the mean energy of the middle 80% of its filled states, over all its element's atoms, and its marks are the means around their 10% and 90% points. Its count includes its share of the bonds, so a formally empty shell has one too.", "Energies are from the Fermi level, and states are counted down to −12 eV, or −17 for Ti 3d. A shell may have gaps between its marks, so its centre is a mean and needn't be a level. Weight in a distant band can pull a mark far out, and the centre too.", "Densities of states are of both spins, and are converged to about 5%, except beside narrow peaks and in dips. Those at the Fermi level are averaged over about 0.1 eV, so beside a steep edge they take in its tail.", "The rest of the states lies in shells that aren't named, such as most elements' outer s, or in no orbital, as between the atoms. Most metals' empty p shells aren't projected on, so their neighbours' counts and shares take in part of that weight.", "The remaining notes are on the crystal's structure and ground state.", "r²SCAN puts the magnetic metals Cr, Fe and Co too low in energy beside many of their compounds, so one that has been made can seem unstable, most of all where that element is among its competing phases.", "r²SCAN can give a metal moments that are too large, or that the real one lacks, and can choose the wrong order."], "caution": "The crystal's structure or ground state is in some doubt; see the notes after the results.", "values": {"filled_shells": {"Ti 3d": {"electrons_per_atom": 3.0, "centre_eV": -1.75, "lower_mark_eV": -3.6, "upper_mark_eV": -0.4}, "Co 3d": {"electrons_per_atom": 7.8, "centre_eV": -2.57, "lower_mark_eV": -3.8, "upper_mark_eV": -1.4}}, "states_at_the_fermi_level_per_eV_per_atom": 0.81, "mean_states_per_eV_per_atom_in_ranges_from_the_fermi_level": {"−1.5 to 0 eV": 0.95, "−0.3 to 0 eV": 0.67, "0 to 0.3 eV": 0.92, "0 to 1.5 eV": 1.39}, "shares_at_the_fermi_level_percent": {"Ti 3d": 73, "Co 3d": 12, "the rest": 15}, "states_at_the_fermi_level_per_eV_per_atom_of_its_element": {"Ti 3d": 0.9, "Co 3d": 0.29}}, "structure": {"cell": {"a": 3.073, "b": 13.216, "c": 4.283}, "sites": [["Ti", "4c", 0, 0.0779, 0.25], ["Ti", "4c", 0, 0.7631, 0.25], ["Co", "4c", 0, 0.4216, 0.25]], "relaxed_in": "r²SCAN", "starting_structure": "a calculated one from the Open Quantum Materials Database"}, "ground_state": {"method": "r²SCAN", "program": "our DFT code", "energy_above_hull_meV_per_atom": 43, "magnetic_order": "ferrimagnetic"}, "notes_on_the_results": {"notes": ["Within 1.5 eV of the Fermi level the density of states, per eV and atom and averaged over about 0.1 eV, is highest (2.22) at +1.35 eV. Within 1.5 eV of the Fermi level it is lowest (0.66) at −0.20 eV.", "The remaining notes are on the crystal's structure and ground state.", "Another structure of this formula, one built by analogy with a form of Ti₂Rh, in space group I4/mmm, lies 29 meV per atom below the crystal."]}, "run_times": {"this_property": ["Our DFT code, r²SCAN single point with density of states (6 atoms, 1,152 k-points, 7,260-point k-mesh for the density of states, spin-polarised): 79 s on 16 vCPUs (Intel Xeon)."]}}